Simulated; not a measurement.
{"material": "amorphous SiO₂/largely crystalline HfO₂ with an oxide layer of 75% Al and 25% Lu", "family": "dipole layers between amorphous silica and largely crystalline hafnia", "design": {"dopant": "Al", "codopant": "Lu", "share": 25}, "added_cations_1e14_per_cm2": {"Al": 5.44, "Lu": 1.81}, "method": "Learned potentials made this structure. NEP89 quenched the two films, and PET-MAD relaxed them, and then, with every mass set to 25 u, melted the middle of the stack at 5000 K, held it at 3200 K for 4.5 ps, cooled it to 1400 K in 9 ps and then to 100 K, and relaxed it. r²SCAN at 500 eV (PAW, Γ point, dipole correction) then relaxed it for up to 12 steps, towards 0.12 eV/Å. Atoms tagged 0 stayed where the potentials put them, and those tagged 2 moved as one body. The undoped stacks' and crystalline oxides' values were calculated beforehand in the DFT code, with the same PAW files. A threshold shift is the vacuum step of a blank, which is the same stack with a layer of HfO₂, less this stack's.", "check_against_measurements": "This method missed its check: for six elements, differences between mean shifts were 0.32 V off, where 0.25 was allowed and predicting no change gives 0.44. That supports a large change's direction, and not its size. The other quantities are unchecked. Measured with Al alone, in other stacks: +40 mV for each 10¹⁴/cm² (Suarez-Segovia et al., IEEE Electron Device Letters), and +0.12 V for 0.56 nm of its oxide (Zheng et al., IEEE Transactions on Electron Devices, 2022). No measured shift was compared for Lu.", "limits": "There is no silicon channel, gate metal or fixed charge, and the layer was put at the interface by hand. The potentials have no explicit long-range electrostatics. PET-MAD's energies favour large dipoles more than r²SCAN's do, so it probably exaggerates differences between layers. The slab's free faces can set its gap. The melt's height is fixed by an assumed volume for each oxide, which the added thickness mostly repeats.", "note": "This is one small glass. Its step scatters from glass to glass by 0.6 to 1.2 V, depending on the layer, so only the mean of many is a prediction. A state's shares are as the DFT code divides it among the atoms, and another division would give other shares.", "zero_of_the_shifts": "The blank only adds HfO₂ to HfO₂, which should shift nothing, yet its vacuum step lies 0.26 ± 0.05 V from that of the stack with no layer, for an unknown cause. So the zero of these shifts is unsure by about that much, and those from the blank were mostly more negative than the measured ones. This layer's mean shift is negative from the blank and positive from the stack with no layer, so the calculation doesn't show which way it moves a threshold.", "threshold_shift_of_all_cells_V": {"mean": -0.041, "standard_error": 0.077, "cells": 127, "mean_from_the_stack_with_no_layer": 0.223}, "r2SCAN": {"vacuum_step_hafnia_less_silica_eV": -2.132, "slab_gap_eV": 4.0, "highest_filled_state_shares": {"Si": 0.02, "O": 0.95, "Hf": 0.01, "Al": 0.02, "Lu": 0.0}, "lowest_empty_state_shares": {"Si": 0.0, "O": 0.4, "Hf": 0.6, "Al": 0.0, "Lu": 0.0}, "threshold_shift_V": 0.505, "largest_force_left_eV_per_angstrom": 0.108, "dopants": {"Al": {"effective_coordination_number": 3.94, "oxygen_bond_angstrom": 1.776, "share_of_its_oxygens_on_Si": 0.46, "share_of_its_oxygens_on_Hf": 0.62}, "Lu": {"effective_coordination_number": 6.86, "oxygen_bond_angstrom": 2.289, "share_of_its_oxygens_on_Si": 0.33, "share_of_its_oxygens_on_Hf": 0.75}}, "Si_O_Si_bridges": 39, "oxygens_on_one_Si": 18, "O_O_bonds": 0}, "structure_from_the_learned_potentials": {"cell_angstrom": [10.5, 10.5, 29.0], "elements": "Si Si O O Si O O Si O Si Si Si O O O O Si Si O O O O Si O O O O O Si O Si O O O O O Si O Si O Si O O O O O O O O O Si O Si Si Si Si O Si O O O O O Si Si O O O O O O Si O O O O O O Hf O O O O O Hf O O Hf O Hf O O Hf O O O Hf Hf O Hf Hf O O Hf O O O O Hf Hf O Hf Hf Hf O O O O Hf O O O O O O O Hf O Hf Hf O O Hf O O O O Hf Hf Hf O Hf O O Al Lu O O Al O O O Al Al O O O Al O Al O Lu O O", "tags": "10011110111001011101001010100101101010011100011111101000111000010011101011221221211222222111112112122221121222212121111222111111212221212121112211111111111111111111", "positions_angstrom": [[8.149, 1.932, 12.041], [10.06, 7.42, 6.509], [2.42, 7.739, 7.647], [3.514, 8.268, 10.052], [4.811, 9.527, 16.156], [0.486, 3.564, 9.506], [6.608, 4.357, 10.884], [6.4, 3.985, 7.055], [5.394, 9.921, 10.639], [0.465, 0.958, 12.169], [10.05, 9.974, 16.336], [7.18, 6.887, 6.202], [9.618, 8.591, 7.56], [5.304, 0.815, 19.789], [2.889, 2.609, 8.571], [0.515, 0.089, 10.752], [10.44, 3.538, 11.015], [7.277, 5.188, 9.609], [6.654, 5.325, 6.112], [10.394, 5.002, 11.67], [2.307, 5.9, 5.851], [6.117, 7.909, 5.472], [5.23, 5.287, 10.775], [0.992, 3.598, 7.045], [4.081, 4.284, 10.218], [8.722, 7.001, 5.643], [10.157, 6.366, 14.365], [6.251, 1.048, 8.619], [8.091, 9.01, 7.925], [4.74, 6.133, 12.0], [3.432, 8.661, 8.497], [2.934, 0.318, 10.795], [1.437, 0.515, 13.33], [0.709, 1.144, 8.492], [8.899, 3.019, 11.101], [4.889, 4.062, 7.624], [9.269, 6.179, 11.573], [2.571, 5.163, 8.326], [4.986, 8.916, 6.097], [3.725, 8.861, 12.536], [1.73, 0.297, 9.618], [1.093, 8.491, 14.318], [0.806, 8.001, 5.604], [0.138, 6.085, 7.269], [6.625, 2.439, 6.474], [0.462, 2.465, 17.98], [7.291, 1.013, 11.072], [10.094, 7.508, 12.063], [9.389, 1.077, 12.726], [8.611, 6.017, 10.074], [3.894, 9.513, 11.088], [2.778, 10.134, 8.49], [0.632, 7.288, 13.35], [1.266, 2.675, 8.38], [3.678, 4.028, 8.691], [6.469, 0.862, 6.994], [5.918, 6.139, 9.516], [6.418, 2.787, 14.623], [7.148, 2.562, 13.178], [7.447, 4.266, 8.254], [7.717, 10.283, 6.938], [4.834, 8.659, 7.703], [3.55, 8.438, 5.41], [6.645, 0.122, 9.921], [1.484, 5.181, 7.1], [7.299, 7.582, 7.688], [0.877, 2.506, 11.823], [7.734, 9.511, 9.419], [8.882, 4.628, 15.753], [5.354, 0.035, 6.069], [1.95, 6.56, 12.831], [2.321, 7.546, 6.032], [2.529, 9.369, 18.196], [6.285, 4.451, 14.873], [3.763, 4.244, 23.539], [6.208, 7.738, 23.587], [8.044, 0.726, 19.732], [6.528, 5.986, 21.774], [7.645, 0.738, 22.054], [2.999, 2.134, 17.708], [3.807, 5.983, 21.578], [9.162, 0.637, 17.032], [2.59, 7.503, 19.992], [9.062, 9.486, 21.578], [7.646, 4.237, 22.06], [9.016, 7.738, 23.535], [3.762, 0.739, 23.53], [2.397, 7.735, 22.056], [6.203, 0.734, 23.579], [1.6, 4.22, 17.794], [9.177, 9.253, 15.227], [8.078, 4.119, 20.074], [9.125, 9.484, 19.408], [8.085, 5.966, 18.432], [9.01, 0.74, 23.531], [7.291, 7.186, 15.799], [1.377, 7.63, 18.364], [10.31, 5.986, 23.163], [10.292, 7.446, 19.576], [2.397, 4.237, 22.061], [5.062, 9.484, 23.158], [6.527, 2.488, 21.772], [1.282, 9.487, 21.776], [4.342, 6.102, 16.198], [4.934, 10.4, 17.556], [6.207, 4.233, 23.59], [0.001, 4.461, 19.336], [9.056, 2.491, 21.578], [5.059, 5.985, 23.166], [2.393, 0.738, 22.059], [3.806, 2.494, 21.58], [6.868, 4.251, 18.501], [7.648, 7.736, 22.06], [4.222, 2.452, 19.51], [1.278, 5.986, 21.769], [0.072, 0.562, 19.591], [4.996, 8.02, 16.806], [7.746, 8.041, 19.94], [9.523, 2.511, 19.522], [9.014, 4.244, 23.536], [3.81, 9.484, 21.574], [1.276, 2.487, 21.769], [2.741, 0.819, 19.891], [3.436, 4.298, 16.462], [2.771, 4.233, 19.638], [3.494, 9.856, 15.357], [1.529, 0.661, 18.2], [7.67, 9.19, 17.625], [10.309, 9.486, 23.165], [4.086, 5.973, 19.524], [0.958, 7.734, 23.586], [0.953, 0.738, 23.588], [5.059, 2.487, 23.165], [5.524, 2.745, 17.748], [0.957, 4.234, 23.586], [8.266, 2.83, 17.972], [3.766, 7.737, 23.528], [4.178, 9.677, 19.447], [10.308, 2.487, 23.163], [7.787, 5.742, 14.538], [5.148, 7.817, 19.493], [6.742, 7.492, 18.235], [6.533, 9.485, 21.766], [9.056, 5.988, 21.578], [7.589, 8.902, 15.768], [6.949, 0.945, 17.591], [0.82, 3.852, 15.914], [10.479, 9.107, 17.687], [3.596, 7.11, 12.86], [5.593, 5.748, 17.856], [5.334, 4.225, 19.858], [0.972, 0.224, 16.009], [0.001, 5.379, 15.718], [1.965, 9.956, 14.55], [6.229, 9.902, 15.427], [4.099, 6.83, 14.514], [8.051, 6.01, 12.641], [9.409, 5.842, 19.72], [0.618, 6.063, 17.214], [4.199, 2.727, 16.479], [7.442, 2.094, 15.673], [9.521, 2.582, 16.14], [2.988, 6.343, 17.812], [4.932, 2.241, 14.993]]}, "structure_after_r2SCAN": {"cell_angstrom": [10.5, 10.5, 29.0], "elements": "Si Si O O Si O O Si O Si Si Si O O O O Si Si O O O O Si O O O O O Si O Si O O O O O Si O Si O Si O O O O O O O O O Si O Si Si Si Si O Si O O O O O Si Si O O O O O O Si O O O O O O Hf O O O O O Hf O O Hf O Hf O O Hf O O O Hf Hf O Hf Hf O O Hf O O O O Hf Hf O Hf Hf Hf O O O O Hf O O O O O O O Hf O Hf Hf O O Hf O O O O Hf Hf Hf O Hf O O Al Lu O O Al O O O Al Al O O O Al O Al O Lu O O", "tags": "10011110111001011101001010100101101010011100011111101000111000010011101011221221211222222111112112122221121222212121111222111111212221212121112211111111111111111111", "positions_angstrom": [[8.302, 1.784, 11.962], [10.06, 7.42, 6.509], [2.42, 7.739, 7.647], [3.492, 8.259, 10.057], [5.26, 9.017, 15.866], [0.598, 3.585, 9.54], [6.687, 4.371, 10.858], [6.4, 3.985, 7.055], [5.363, 9.894, 10.65], [0.574, 0.799, 12.14], [10.558, 9.463, 16.018], [7.18, 6.887, 6.202], [9.618, 8.591, 7.56], [5.831, 0.303, 19.476], [2.889, 2.609, 8.571], [0.527, -0.016, 10.697], [10.504, 3.401, 11.005], [7.323, 5.203, 9.573], [6.654, 5.325, 6.112], [10.273, 4.81, 11.733], [2.307, 5.9, 5.851], [6.117, 7.909, 5.472], [5.306, 5.291, 10.734], [0.992, 3.598, 7.045], [4.13, 4.302, 10.207], [8.722, 7.001, 5.643], [10.458, 6.004, 14.199], [6.251, 1.048, 8.619], [8.091, 9.01, 7.925], [4.911, 6.201, 11.947], [3.432, 8.661, 8.497], [2.924, 0.314, 10.787], [1.556, 0.252, 13.249], [0.709, 1.144, 8.492], [9.026, 2.739, 10.889], [4.889, 4.062, 7.624], [9.305, 6.112, 11.511], [2.571, 5.163, 8.326], [4.986, 8.916, 6.097], [3.604, 8.823, 12.553], [1.727, 0.274, 9.586], [1.482, 8.124, 14.128], [0.806, 8.001, 5.604], [0.138, 6.085, 7.269], [6.625, 2.439, 6.474], [0.934, 1.944, 17.691], [7.26, 0.903, 11.154], [10.222, 7.374, 11.982], [9.504, 0.934, 12.719], [8.683, 5.999, 10.006], [3.86, 9.501, 11.079], [2.778, 10.134, 8.49], [0.83, 7.005, 13.162], [1.266, 2.675, 8.38], [3.678, 4.028, 8.691], [6.469, 0.862, 6.994], [5.969, 6.145, 9.473], [6.754, 2.532, 14.532], [7.499, 2.664, 13.089], [7.447, 4.266, 8.254], [7.717, 10.283, 6.938], [4.834, 8.659, 7.703], [3.55, 8.438, 5.41], [6.621, 0.096, 9.923], [1.484, 5.181, 7.1], [7.299, 7.582, 7.688], [0.945, 2.379, 11.84], [7.719, 9.498, 9.42], [9.327, 4.093, 15.435], [5.354, 0.035, 6.069], [2.062, 6.302, 12.427], [2.321, 7.546, 6.032], [3.015, 8.844, 17.917], [6.533, 4.197, 14.94], [4.309, 3.704, 23.252], [6.754, 7.198, 23.3], [8.554, 0.202, 19.458], [7.074, 5.446, 21.488], [8.19, 0.198, 21.767], [3.466, 1.579, 17.445], [4.353, 5.443, 21.291], [9.6, 0.107, 16.7], [3.1, 6.975, 19.71], [9.607, 8.946, 21.291], [8.191, 3.697, 21.774], [9.561, 7.199, 23.248], [4.308, 0.199, 23.243], [2.942, 7.195, 21.769], [6.749, 0.194, 23.292], [2.045, 3.705, 17.506], [9.624, 8.782, 14.922], [8.574, 3.565, 19.789], [9.63, 8.951, 19.102], [8.582, 5.427, 18.166], [9.555, 0.2, 23.244], [7.813, 6.723, 15.68], [1.89, 7.112, 18.066], [10.855, 5.446, 22.876], [10.811, 6.924, 19.289], [2.942, 3.698, 21.774], [5.607, 8.944, 22.871], [7.072, 1.948, 21.485], [1.827, 8.947, 21.489], [4.794, 5.551, 15.872], [5.418, 9.841, 17.287], [6.753, 3.693, 23.303], [0.493, 3.947, 19.06], [9.601, 1.952, 21.291], [5.604, 5.445, 22.879], [2.939, 0.198, 21.772], [4.352, 1.954, 21.293], [7.349, 3.732, 18.225], [8.194, 7.196, 21.773], [4.711, 1.928, 19.23], [1.823, 5.446, 21.482], [0.57, 0.011, 19.284], [5.464, 7.476, 16.421], [8.278, 7.488, 19.656], [10.014, 1.98, 19.222], [9.559, 3.704, 23.249], [4.355, 8.944, 21.287], [1.822, 1.947, 21.482], [3.254, 0.289, 19.616], [3.847, 3.785, 16.259], [3.273, 3.697, 19.351], [3.942, 9.462, 15.108], [2.016, 0.138, 17.882], [8.122, 8.711, 17.382], [10.854, 8.946, 22.878], [4.584, 5.447, 19.219], [1.504, 7.194, 23.299], [1.498, 0.198, 23.301], [5.604, 1.947, 22.878], [5.964, 2.237, 17.467], [1.502, 3.694, 23.299], [8.744, 2.304, 17.69], [4.311, 7.197, 23.242], [4.671, 9.158, 19.152], [10.853, 1.947, 22.876], [8.202, 5.33, 14.389], [5.646, 7.317, 19.183], [7.242, 6.967, 17.951], [7.078, 8.945, 21.48], [9.601, 5.448, 21.291], [8.06, 8.458, 15.526], [7.409, 0.433, 17.386], [1.255, 3.355, 15.617], [10.94, 8.558, 17.362], [3.621, 6.941, 12.797], [6.064, 5.249, 17.618], [5.845, 3.689, 19.6], [1.463, -0.232, 15.787], [0.433, 4.885, 15.435], [2.494, 9.546, 14.1], [6.68, 9.406, 15.136], [3.967, 6.406, 14.43], [8.098, 6.043, 12.596], [9.919, 5.338, 19.429], [1.094, 5.547, 16.92], [4.602, 2.224, 16.244], [7.794, 1.716, 15.45], [9.973, 2.036, 15.798], [3.488, 5.841, 17.535], [5.295, 1.882, 14.707]]}, "run_times": ["melt and quench of 2 cells with the learned potential PET-MAD, 64 runs (164 atoms): 2,126 to 6,002 s each on 4 vCPUs (AMD EPYC, Intel Xeon).", "r²SCAN relaxation, 128 runs (164 atoms): 113 to 1,000 s each on 16 vCPUs (AMD EPYC, Intel Xeon).", "HSE06 single point, 4 runs (164 atoms): 379 to 558 s each on 16 vCPUs (AMD EPYC)."]}